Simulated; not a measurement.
{"formula": "Sr2CuRuO6", "space_group": "I4/m", "property": "orbital make-up of the electronic states", "method": {"name": "r²SCAN+U (U = 3 eV on Cu), with Löwdin's projections of the states", "program": "our DFT code", "known_error": "In our tests on eleven compounds of Cr to Ni, VASP's U, which acts on other orbitals than our DFT code's, gave the d states 1 to 9 points more of the valence edge, in one made the lowest empty state another band's, and moved the d states' centre up by up to 0.4 eV and the anion's p down by up to 0.6 in the five where those were compared, while another choice of orbitals often changes a share by 10 to 60% of itself."}, "notes": ["Our DFT code projects the states on free atoms' orbitals, made orthogonal by Löwdin's method, and our own script averages over energy, so counts and shares are approximate.", "A shell's centre is the mean energy of the middle 80% of its filled states, over all its element's atoms, and its marks are the means around their 10% and 90% points. Its count includes its share of the bonds, so a formally empty shell has one too.", "What a shell has below the lowest energy that is counted, as in the 2s bands of N, O and F, is left out, so its count can be short.", "Energies are from the Fermi level, and states are counted down to −12 eV. A shell may have gaps between its marks, so its centre is a mean and needn't be a level. Weight in a distant band can pull a mark far out, and the centre too.", "The U lowers the filled states of the shell that it acts on and raises the empty ones, so these figures depend on its size.", "Densities of states are of both spins, and are converged to about 5%, except beside narrow peaks and in dips. Those at the Fermi level are averaged over about 0.1 eV, so beside a steep edge they take in its tail.", "The rest of the states lies in shells that aren't named, such as most elements' outer s, or in no orbital, as between the atoms. Most metals' empty p shells aren't projected on, so their neighbours' counts and shares take in part of that weight.", "The empty d shell of Sr is projected on for the shares, and not for the counts.", "The d shell of Sr is wide enough to take in part of the neighbours' states, so its weight at the Fermi level can be too high.", "The remaining notes are on the crystal's structure and ground state.", "r²SCAN+U can choose the wrong magnetic order, or give one to a crystal that really has none."], "caution": "The crystal's structure or ground state is in some doubt; see the notes after the results.", "values": {"filled_shells": {"Cu 3d": {"electrons_per_atom": 9.1, "centre_eV": -3.82, "lower_mark_eV": -5.8, "upper_mark_eV": -1.5}, "Ru 4d": {"electrons_per_atom": 5.4, "centre_eV": -4.87, "lower_mark_eV": -6.5, "upper_mark_eV": -0.6}, "O 2p": {"electrons_per_atom": 5.0, "centre_eV": -2.82, "lower_mark_eV": -5.8, "upper_mark_eV": -0.9}}, "states_at_the_fermi_level_per_eV_per_atom": 0.47, "mean_states_per_eV_per_atom_in_ranges_from_the_fermi_level": {"−1.5 to 0 eV": 0.7, "−0.3 to 0 eV": 0.44, "0 to 0.3 eV": 0.28, "0 to 1.5 eV": 0.28}, "shares_at_the_fermi_level_percent": {"O 2p": 56, "Ru 4d": 36, "Sr 4d": 3, "Cu 3d": 2, "the rest": 3}, "states_at_the_fermi_level_per_eV_per_atom_of_its_element": {"Sr 4d": 0.071, "Cu 3d": 0.1, "Ru 4d": 1.72, "O 2p": 0.44}}, "structure": {"cell": {"a": 5.344, "c": 8.506}, "sites": [["Sr", "4d", 0, 0.5, 0.25], ["Cu", "2a", 0, 0, 0], ["Ru", "2b", 0, 0, 0.5], ["O", "4e", 0, 0, 0.2728], ["O", "8h", 0.1992, 0.3076, 0]], "relaxed_in": "r²SCAN+U (U = 3 eV on Cu)", "starting_structure": "a calculated one from the Open Quantum Materials Database"}, "ground_state": {"method": "r²SCAN+U", "program": "our DFT code", "energy_above_hull_meV_per_atom": 15, "magnetic_order": "ferrimagnetic"}, "notes_on_the_results": {"notes": ["Within 1.5 eV of the Fermi level the density of states, per eV and atom and averaged over about 0.1 eV, is highest (1.55) at −1.30 eV. It stays above half of that from −2.23 to −1.02 eV, which reaches beyond those 1.5 eV. Within 1.5 eV of the Fermi level it is lowest (0.004) at +0.60 eV.", "The remaining notes are on the crystal's structure and ground state.", "The crystal's relaxation began in space group P-1 with 10 atoms in the primitive cell, and ended within 0.03 Å of the higher symmetry of space group I4/m.", "The electrons with a U may settle in several states, and this is the lowest that a search found in this cell.", "The crystal comes out as a metal with its U, which suits insulators: a U favours moments, and an order of charges or orbitals that would open a gap can be missed.", "The ground state leaves out spin–orbit coupling, which is strong on Ru, and can change or remove the moments, and with them the order and any gap."]}, "run_times": {"this_property": ["Our DFT code, r²SCAN+U single point with density of states, 2 runs (10 atoms, 8×8×8 k-mesh, 3,600-point k-mesh for the density of states, spin-polarised): 3.2 to 4.5 min each on 16 vCPUs (AMD EPYC).", "Of these, the runs added for the analysis of the shells (methods run: r²SCAN+U) used 51 vCPU-minutes.", "Of these, the runs added for the analysis of the Fermi level (methods run: r²SCAN+U) used 73 vCPU-minutes.", "A calculation may also rest on runs that weren't added for it."]}}